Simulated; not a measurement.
{"formula": "WMnFe4", "space_group": "F-43m", "property": "optical response and colour of a metal", "method": {"name": "r²SCAN", "program": "dft", "known_error": "In our tests on 21 metals, its reflectance near 633 nm missed the measured one by 4 percentage points in the median, but by 19 to 28 in copper, TiN and AuAl₂, and in an earlier test by 38 in VN."}, "notes": ["The spectrum is that of independent particles, without local fields or spin–orbit coupling. The free electrons' damping isn't calculated, but taken as 0.1 eV. The transitions between bands are smeared by 0.1 eV, and their lifetimes, which would smooth peaks and dips, are left out.", "A reflectance is a flat surface's at normal incidence, and the colour is that of its mirror reflection in daylight. They and ε are means over polarisations. The film is free-standing and has that mean ε, and the sunlight is AM1.5G. The sphere is far smaller than the wavelength, and a value for a range is a mean over photon energy.", "These are the figures of the magnetic order that is given, and can change much with that order. The plasma energy and colour can be far off if the moments are false.", "The lowest plasmon is taken as the first energy at which ε₁ rises through zero with an ε₂ under 2, or under 5 if that zero is sharp. The strongest peak of energy loss can lie far higher. Over 8 eV ε₁ often grazes zero, so the plasmon can be many eV wide, and another zero could have counted. Its energy hasn't been tested against measurement.", "The remaining notes are on the crystal's structure and ground state.", "r²SCAN puts the magnetic metals Cr, Fe and Co too low in energy beside many of their compounds, so one that has been made can seem unstable, most of all where that element is among its competing phases.", "The magnetic orders were compared without spin–orbit coupling, which is strong on W, and can change which is lowest.", "r²SCAN can give a metal moments that are too large, or that the real one lacks, and can choose the wrong order."], "values": {"unscreened_plasma_energy_of_free_electrons_eV": 3.78, "lowest_plasmon_eV": 9.53, "interband_onset_eV": null, "reflectance_percent": {"450 nm": 55, "550 nm": 62, "633 nm": 61, "650 nm": 61}, "permittivity_at_633_nm": {"ε1": 2.9, "ε2": 35}, "interband_ε2": {"0.5 eV": 42, "0.75 eV": 46, "1 eV": 42, "1.25 eV": 37, "1.5 eV": 29, "2 eV": 34, "3 eV": 21, "5 eV": 10}, "colour_CIELAB": {"L*": 82, "a*": -1, "b*": 5, "C*": 5}, "sunlight_absorbed_by_an_opaque_piece_percent": 40, "daylight_through_a_10_nm_film_percent": 14, "absorption_of_a_small_sphere_in_water_um2_per_um3": {"400 to 700 nm": 10, "700 to 1350 nm": 3.5}, "mean_interband_ε2_from_800_to_2500_nm": 40}, "structure": {"cell": {"a": 6.716}, "sites": [["W", "4a", 0, 0, 0], ["Mn", "4c", 0.25, 0.25, 0.25], ["Fe", "16e", 0.6248, 0.6248, 0.6248]], "relaxed_in": "r²SCAN", "starting_structure": "a calculated one from the Alexandria database"}, "ground_state": {"method": "r²SCAN", "program": "dft", "energy_above_hull_meV_per_atom": 81, "magnetic_order": "ferrimagnetic"}, "notes_on_the_results": {"notes": ["The mean ε₁ first rises through zero at 0.50 eV, but with an ε₂ of 53 that is too damped to count as a plasmon. The lowest zero that is sharp, or has little loss, is the plasmon at 9.53 eV.", "Up to 8 eV, the mean ε₂ of the transitions between bands has local peaks of 47 at 0.7 eV and 38 at 1.8 eV. It is already over 1 at 0.3 eV, the lowest energy that is looked at, so no onset is given. A clear window, in which it stays under 1 just above the plasmon, is looked for only where the plasmon lies under 5 eV.", "The absorption of a small sphere of it in water has no strong, clear peak between 0.5 and 5 eV, but rises to 43 μm² per μm³ by 5 eV. The sphere's plasmon needs ε₁ near −3.5 and a small ε₂."]}, "run_times": {"this_property": ["r²SCAN single point with independent-particle optics (6 atoms, 11×11×11 k-mesh, 108 bands, k·p interpolation between the k-points, spin-polarised): 83 s on 4 vCPUs (AMD EPYC)."]}}